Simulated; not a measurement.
{"formula": "TiO2", "space_group": "P4_2/mnm", "property": "the band gap in LAK, TASK, mTASK or HLE17, semilocal stand-ins for a hybrid", "method": {"name": "a meta-GGA made for gaps, starting from the crystal as relaxed in r²SCAN", "program": "VASP 6.6.1", "settings": {"functional": "mTASK"}, "run_in": "mTASK", "in_general": "Each meta-GGA is self-consistent on the ground state's structure and magnetic order, without spin–orbit coupling. In our tests against measured gaps, mean errors for s–p semiconductors and wide-gap insulators were: TASK +0.1 and −0.5 eV, mTASK +0.4 and +0.5, LAK −0.2 and −2.4, HLE17 −0.3 and −1.7, and r²SCAN −0.6 and −2.5. All were low for oxides with empty d shells, and TASK averaged −0.7 in oxides and fluorides. VASP gives the levels, and our own scripts find the band edges. Any check in GPAW calls Libxc through a wrapper of our own for LAK and HLE17, and makes some of its PAW files afresh."}, "values": {"band_gap_in_mTASK_in_eV": 2.83, "excess_of_the_least_direct_gap_over_the_band_gap_in_mTASK_in_eV": 0}, "structure": {"cell": {"a": 4.597, "c": 2.953}, "sites": [["Ti", "2a", 0, 0, 0], ["O", "4f", 0.3046, 0.3046, 0]], "relaxed_in": "r²SCAN", "starting_structure": "a measured one from the Crystallography Open Database"}, "notes_on_the_results": {"notes": ["Band gap in mTASK, by VASP, on the structure that r²SCAN gave: 2.83 eV, direct, at Γ.", "Band gap in r²SCAN itself, by our DFT code in the ground state: 2.22 eV, direct, at Γ."]}, "run_times": {"this_calculation": ["VASP, mTASK ground state and band-edge search (6 atoms, 144 k-points): 43 s on 16 vCPUs (Intel Xeon)."]}}